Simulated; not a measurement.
{"formula": "LaY3O6", "space_group": "C2", "property": "spontaneous polarisation and its reversal", "method": {"name": "r²SCAN, by the Berry phase along a path from a relaxed non-polar structure, at 0 K", "program": "The DFT code, with our own scripts for that structure, the path, the branch and the barrier", "known_error": "In our tests on 22 ferroelectric phases, the polarisation at 0 K was typically 28% from the one measured at finite temperature and usually too high, by half or more in all five with barriers under 5 meV per atom. At worst it was 6.6 times the measured one in SrBi₂Ta₂O₉ and 3.5 times in Sn₂P₂S₆, or 1.9 and 2.3 times other published values, which we took up only after seeing those misses. No measurement tests the barrier or the field."}, "notes": ["The polarisation by this route is the change from the reference, a non-polar structure halfway to the reversed crystal, on the one branch that the Berry phase follows over 7 points of a path from there to the crystal, which are interpolated and not relaxed. It is the charge that this route carries, and one that moves other atoms, or turns whole molecules, can give another size or the opposite sign.", "The reference was relaxed with its symmetry held, and is given with its own axes, origin and order of sites.", "The ideal field comes from the path's steepest slope of the energy against the polarisation, with the whole crystal turning over at once. Real crystals switch at far lower fields, by moving the walls between domains, if they don't break down first.", "Of six far references that were found, DFT was given only the two that a learned potential, PET-OMat, chose after relaxing each itself. No value here is the potential's.", "Beside a near reference, a far one is taken for the top of the polar well only where a firm path with a low barrier leads to it.", "The remaining notes are on the crystal's structure and ground state.", "The gap in r²SCAN is typically 20 to 30% too narrow, by our tests."], "caution": "Some of these results are doubtful; see the notes after them.", "values": {"spontaneous_polarisation_μC_per_cm2": null, "switching_barrier_upper_bound_meV_per_atom": 166, "polar_well_depth_upper_bound_meV_per_atom": 153, "ideal_switching_field_upper_bound_MV_per_cm": 15433, "polarisation_by_this_route_μC_per_cm2": 1.0, "its_components_along_the_axes_μC_per_cm2": {"b": 1.0}, "quanta_between_branches_μC_per_cm2": {"b": 27.4}, "shifts_along_the_polarisation_Å": {"La1": 0.13, "La2": -0.73, "La3": 0.01, "Y1": -0.2, "Y2": 0.9, "Y3": 0.01, "Y4": 0.04, "Y5": 0.01, "Y6": 0.01, "Y7": -0.01, "O1": -0.21, "O2": 0.3, "O3": -1.07, "O4": -0.3, "O5": 1.02, "O6": 0.2, "O7": -1.14, "O8": 1.09, "O9": 0.11, "O10": 0.19, "O11": -0.16, "O12": -0.04}, "reference_band_gap_eV": 3.31, "reference_energy_above_the_crystal_meV_per_atom": 153, "reference_structure": {"space_group": "C2/m", "cell": {"a": 16.039, "b": 9.38, "c": 11.505, "beta": 133.94}, "sites": [["La", "4g", 0, 0.2133, 0], ["La", "4i", 0.0256, 0, 0.2929], ["Y", "4e", 0.25, 0.25, 0], ["Y", "4f", 0.25, 0.25, 0.5], ["Y", "4h", 0, 0.3046, 0.5], ["Y", "4i", 0.2521, 0, 0.2536], ["Y", "4i", 0.2519, 0, 0.7536], ["Y", "4i", 0.4649, 0, 0.2084], ["O", "4i", 0.0925, 0, 0.9964], ["O", "4i", 0.1615, 0, 0.8328], ["O", "4i", 0.3584, 0, 0.6969], ["O", "4i", 0.4174, 0, 0.5144], ["O", "8j", 0.1264, 0.3485, 0.0066], ["O", "8j", 0.1276, 0.1625, 0.5225], ["O", "8j", 0.1375, 0.3509, 0.7631], ["O", "8j", 0.1462, 0.1456, 0.272]]}}, "structure": {"cell": {"a": 15.293, "b": 10.789, "c": 10.785, "beta": 134.85}, "sites": [["La", "2a", 0, 0, 0], ["La", "2a", 0, 0.4939, 0], ["La", "4c", 0.03, 0.7764, 0.2831], ["Y", "2b", 0, 0.0609, 0.5], ["Y", "2b", 0, 0.5543, 0.5], ["Y", "4c", 0.0344, 0.2758, 0.7812], ["Y", "4c", 0.2415, 0.2789, 0.7386], ["Y", "4c", 0.2485, 0.5261, 0.9667], ["Y", "4c", 0.2487, 0.0262, 0.5339], ["Y", "4c", 0.2497, 0.2742, 0.249], ["O", "4c", 0.1056, 0.4049, 0.7045], ["O", "4c", 0.114, 0.1517, 0.0087], ["O", "4c", 0.1152, 0.1755, 0.4747], ["O", "4c", 0.1156, 0.9096, 0.5266], ["O", "4c", 0.1232, 0.3699, 0.2684], ["O", "4c", 0.1227, 0.6482, 0.2189], ["O", "4c", 0.123, 0.6698, 0.7568], ["O", "4c", 0.1317, 0.8761, 0.993], ["O", "4c", 0.1519, 0.1361, 0.7811], ["O", "4c", 0.1534, 0.6302, 0.5256], ["O", "4c", 0.1565, 0.4112, 0.0219], ["O", "4c", 0.1591, 0.9171, 0.2917]], "relaxed_in": "r²SCAN", "starting_structure": "a guess, made by putting other elements into another crystal's structure, and relaxing or resizing it with learned potentials"}, "ground_state": {"method": "r²SCAN", "program": "dft", "energy_above_hull_meV_per_atom": 22, "magnetic_order": "none"}, "notes_on_the_results": {"notes": ["The polarisation is given as this route's and not as the crystal's, since the route carries so little charge for its barrier that a field is unlikely to drive it.", "The shifts of the crystal's sites run from the reference to the crystal, and are measured from the mean of the O atoms. The largest shift in any direction is 1.27 Å, of O.", "The path has a hump, 64% of the way from the crystal to the reference. It may be far smaller or absent on a better path, and another route could be easier. Without the hump, the barrier would be the reference's own height.", "The path has a gap at every point that was calculated.", "The search went on to far references, which take a large shear, or a shift of over 1.2 Å for some atom or 0.56 Å as a root mean square. Their paths' values are printed only for comparison, since a real crystal may well not switch by so long a route.", "A far one, in space group P-1, lies 1.0 meV per atom below the crystal. Its unrelaxed path's barrier is 422 meV per atom from the crystal's side and 423 from that lower structure's, and it carries 1.0 μC/cm².", "A far one, in space group C222, lies 481 meV per atom above the crystal. Its unrelaxed path's barrier is 481 meV per atom, and it carries 1.0 μC/cm².", "A far reference lies below the crystal, so the crystal is at best metastable."]}, "run_times": {"this_property": ["r²SCAN relaxation, 6 runs (40 atoms): from 11 s (16 k-points, 2 steps) to 38 s (3×3×3 k-mesh, 11 steps) on 16 vCPUs (AMD EPYC), summing to 2.6 min.", "r²SCAN single point, 4 runs (40 atoms): from 15 s (4×4×4 k-mesh) to 45 s (105 k-points) on 16 vCPUs (AMD EPYC), summing to 1.9 min.", "r²SCAN single point with band energies, 7 runs (40 atoms): from 15 s (3×3×3 k-mesh, bands at 4 k-points) to 35 s (3×3×3 k-mesh, bands at 34 k-points) on 16 vCPUs (AMD EPYC), summing to 2.8 min.", "r²SCAN single point with Berry-phase polarisation, 26 runs (40 atoms, 3×3×3 k-mesh): 72 s to 3.8 min each on 16 vCPUs, summing to 56 min.", "r²SCAN single point with Berry-phase polarisation (40 atoms, 3×3×3 k-mesh): 3.9 min on 4 vCPUs (AMD EPYC).", "The learned potential PET-OMat, screening of polarisation-switching paths (40 atoms, 6 paths): 64 s on 4 vCPUs (AMD EPYC).", "Together these used 17 vCPU-hours."]}}